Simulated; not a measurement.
{"formula": "LaFeCo2", "space_group": "R-3m", "property": "altermagnetism and spin splitting", "method": {"name": "r²SCAN", "program": "dft", "known_error": "Its classing of a given order agreed with a second analysis for all 137 antiferromagnets in our tests, so it is as sure as the calculated order and structure."}, "notes": ["The remaining notes are on the crystal's structure and ground state.", "r²SCAN puts the magnetic metals Cr, Fe and Co too low in energy beside many of their compounds, so one that has been made can seem unstable, most of all where that element is among its competing phases.", "r²SCAN can give a metal moments that are too large, or that the real one lacks, and can choose the wrong order."], "structure": {"cell": {"a": 4.107, "c": 15.109}, "sites": [["La", "3a", 0, 0, 0], ["Fe", "3b", 0, 0, 0.5], ["Co", "6c", 0, 0, 0.1862]], "relaxed_in": "r²SCAN", "starting_structure": "a calculated one from the Alexandria database"}, "values": {"is_altermagnet": false, "largest_spin_moment_within_a_sphere_μB": 2.65}, "ground_state": {"method": "r²SCAN", "program": "dft", "energy_above_hull_meV_per_atom": 171, "magnetic_order": "antiferromagnetic"}, "notes_on_the_results": {"notes": ["In the calculated order, spins are parallel out to 4.11 Å, and opposed in 1/4 of the Co–Fe pairs at 4.75 Å and in none of the Co–Co pairs at 4.78 Å. The real crystal's pattern can be another.", "It isn't an altermagnet, since a translation takes one spin's atoms to the other's, which makes the two spins' bands the same at every k-point. None of the orders that were searched is one."]}}